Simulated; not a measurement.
{"formula": "Pb(SCN)Cl", "space_group": "Pnma", "property": "effective masses", "method": {"name": "r²SCAN without spin–orbit coupling or phonons, as the bare bands' conductivity masses, averaged over each edge's carriers at 300 K", "program": "The DFT code and BoltzTraP2 26.3.1", "known_error": "Without spin–orbit coupling, masses in compounds of Tl, Pb, Bi, Po or At can be far off, and in our tests on two lead chalcogenides were about four times the measured ones or more."}, "notes": ["A carrier's mass is the harmonic mean over directions.", "The distance to the next band is the least at one k-point, among the states within 0.1 eV of the edge.", "Spin–orbit coupling on its heavy atoms can change the masses markedly.", "Coordinates of k are in the reciprocal axes of the conventional cell.", "The remaining notes are on the crystal's structure and ground state.", "Without spin–orbit coupling, the gap in r²SCAN of a halide of Tl or Pb is typically about 10% too narrow.", "With spin–orbit coupling a gap in r²SCAN is usually too narrow, so it needn't be nearer the real one than the gap without."], "caution": "Some of these results are doubtful; see the notes after them.", "values": {"electron_mass_mₑ": 1.8, "electron_masses_by_direction_mₑ": {"along b": 1.2, "along c": 2.0, "along a": 2.6}, "electron_density_of_states_mass_mₑ": 2.0, "effective_density_of_conduction_states_at_300_K_per_cm3": 7.3e+19, "conduction_bottom_at": "Γ", "distance_to_the_next_conduction_band_eV": 0.03, "hole_mass_mₑ": 1.6, "hole_masses_by_direction_mₑ": {"along c": 0.97, "along a": 2.3, "along b": 2.8}, "hole_density_of_states_mass_mₑ": 1.8, "effective_density_of_valence_states_at_300_K_per_cm3": 6.1e+19, "valence_top_at": "Γ", "distance_to_the_next_valence_band_eV": 0.1}, "structure": {"cell": {"a": 10.133, "b": 4.225, "c": 9.853}, "sites": [["Pb", "4c", 0.1957, 0.25, 0.0728], ["C", "4c", 0.0193, 0.25, 0.6405], ["N", "4c", 0.1295, 0.25, 0.6032], ["S", "4c", 0.3659, 0.25, 0.8092], ["Cl", "4c", 0.4026, 0.25, 0.3978]], "relaxed_in": "r²SCAN", "starting_structure": "a measured one from the Crystallography Open Database"}, "ground_state": {"method": "r²SCAN", "program": "dft", "energy_above_hull_meV_per_atom": 174, "magnetic_order": "none"}, "notes_on_the_results": {"notes": ["With spin–orbit coupling the conduction bottom is at a point near k = (0.25, 0, 0), so the electrons' masses may differ from these."]}, "run_times": {"this_property": ["r²SCAN single point with band energies, 6 runs (20 atoms, 24 k-points): from 8 s (bands at 32 k-points) to 27 s (bands at 320 k-points) on 16 vCPUs (AMD EPYC), summing to 1.8 min.", "BoltzTraP2, band interpolation and Boltzmann transport (20 atoms, 8 bands, 527 irreducible k-points): 13 s on 4 vCPUs (AMD EPYC).", "Together these used 29 vCPU-minutes."]}}